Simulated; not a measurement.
{"title": "On InF₃(01-12), one In atom takes 3 Br in exchange for the surface's halide", "sort": "ligand exchange", "process": "A model of a step in thermal atomic layer etching. Materials and reagents are varied systematically, so this pair needn't be a known or workable etch.", "surface": "InF₃(01-12). The reacting atom is one of the top In atoms, chosen for its low coordination. It starts with 6 F as neighbours, of which no F is terminal.", "notation": "Each energy is that of its equation's right side less the left, so it's negative where energy is released. What isn't in square brackets is a gas.", "series": [{"series": "On fluorides and fluorinated surfaces, a metal atom takes 3 Br in exchange for the surface's halide", "what_changes": "the surface", "here": "InF₃(01-12)"}, {"series": "On InF₃(01-12), one In atom takes 3 of an anionic ligand in exchange for the surface's halide", "what_changes": "the ligand", "here": "Br"}, {"series": "On InF₃(01-12), one In atom takes one Br after another", "what_changes": "their number", "here": 3}, {"series": "On fluorides and fluorinated surfaces, a metal atom takes as many Br as its valence", "what_changes": "the surface", "here": "InF₃(01-12)"}], "method": {"slab": "The slab was cut from the crystal, at r²SCAN+rVV10's lattice, as a stoichiometric and nonpolar one whose ending the learned potential PET-MAD chose. Both its sides were relaxed in r²SCAN+rVV10 before its lowest atoms were held. As it relaxed, the face rebuilt itself, so that its top octahedra share edges in pairs, and none has a terminal F. For this record DFT relaxed all but the 24 held atoms of the slab's 96 (In₂₄F₇₂), in a periodic cell of 11.46 by 11.74 Å at 61° (1.17 nm²) that is 30 Å high.", "dft": "Plane-wave PAW DFT in our DFT code, with a cutoff of 570 eV (around which the plane waves fade out), the Γ point alone, Gaussian smearing of 0.02 eV and a dipole correction. Each gas is one molecule in a box, at the same cutoff. Structures were converged on r²SCAN+rVV10's own forces, to 0.03 eV/Å unless a doubt says otherwise, by our optimiser, in which a learned potential only chooses the next point. Each energy is then a single point with a search for lower electronic states, magnetic ones included. The values in HSE06-D3(BJ), rev-vdW-DF2, RPBE and ωB97M-V are such single points on r²SCAN+rVV10's structures, and not those methods' own minima or saddles. RPBE has no dispersion term, so can put a state that dispersion binds, as it does a large adsorbed molecule, far too high.", "search": "Each changed surface was searched with the potential PET-MAD-S 1.6, learned from r²SCAN without spin, with D3(BJ) added, in 432 to 480 relaxations from random starts, short hot dynamics, ligands placed anew and hops of anions. Only forms in which every ligand is whole and bonded to the reacting atom, and no other metal atom has moved by over 1.6 Å, were counted. Those counts include a deeper search, from new starts and with more moves of anions, for the surface with 2 Br on its In atom and 2 F fewer, the surface with 3 Br on its In atom and 3 F fewer and the surface without its In atom and 3 F. The vacancy was also searched without the limit on moves, which found nothing over 0.1 eV below the given form. More starts were then made from these states' forms and their relatives' (with other ligands, or more or fewer, on this slab or a like one), and most were first relaxed and ranked with a second learned potential. Such a start led DFT to the given form of [the surface without its In atom and 3 F]. This record's counts and times leave out that ranking, and the starts that weren't kept. Molecules' shapes and spins were searched with the learned potential OrbMol-v2. DFT relaxed the lowest one or few of each, and its own lowest is given. A lower form may exist.", "crystal": "The bulk crystal is InF₃ in the space group R-3c, relaxed in r²SCAN+rVV10, with a 5×5×5 mesh of k-points."}, "known_errors": ["This sort missed our check against the temperatures at which chlorosilanes and TiCl₄ begin to etch fluoride powders, which tests only an order. Over 17 cases, the energy of an atom's whole removal from one flat face in r²SCAN+rVV10 put 28 of 38 like pairs (74%) in the measured order, where the mark was 75% and chance gives 50%. Those cases rest on seven slabs, and no other ligand or sort of surface was tested.", "A search with twice the effort and another seed led DFT to a form of one of the changed surfaces over 0.1 eV lower in 11 of 46 repeated cases (by up to 1.33 eV). Those repeats were made without any deeper search. On halides, slabs with 1.5 to 2.1 times the atoms changed 12 cases' energies by 0.076 eV on average (2.1% of their mean size), and by at most 0.22. VASP, on the same structures and where it found the same total moments, changed 26 cases' energies by 0.035 eV on average (1.3% of their mean size), and by at most 0.18. A finer k-mesh changed 24 cases' energies by 0.007 eV on average (0.2% of their mean size), and by at most 0.08.", "With two or more ligands on the atom, one search alone can miss a far lower form. ", "Molecules and crystals passed our check of the changes between like cases, against measured or tabulated enthalpies, which include the vibrations that these energies lack. r²SCAN+rVV10's mean errors, with their shares of the enthalpies' mean size, were 0.17 eV (5%) for 19 sublimations of halides, 0.10 eV (9%) for 13 gaseous dimers and adducts, 0.31 eV (33%) for 9 gas reactions that each exchange two to four F for Cl (half of it from InF₃ alone) and 0.33 eV (35%) for 4 reactions that form gaseous acetylacetonates. In the first two groups its values mostly lie above the enthalpies. On r²SCAN+rVV10's structures the four shares were 4, 8, 50 and 52% in HSE06-D3(BJ); 11, 10, 39 and 46% in rev-vdW-DF2; 43, 42, 41 and 53% in RPBE; 4, 5, 35 and 24% in ωB97M-V.", "Energies are electronic ones, extrapolated to no smearing, with no zero-point, thermal or entropy terms and no spin–orbit coupling. They hold for this slab and coverage, and the slab's size wasn't varied for this case.", "These are differences between minima. No barrier was calculated, nor any decomposition of the ligands, and each gas is the one written molecule, though some would condense or form larger ones."], "values": [{"quantity": "energy to take up the last ligand from its acid", "definition": "[the surface with 2 Br on its In atom and 2 F fewer] + HBr → [the surface with 3 Br on its In atom and 3 F fewer] + HF", "eV": {"r²SCAN+rVV10": 0.02, "HSE06-D3(BJ)": -0.17, "rev-vdW-DF2": -0.03, "RPBE": 0.18, "ωB97M-V": -0.03}, "agreement": "The 4 methods with dispersion lie on both sides of zero, and span 0.19 eV."}, {"quantity": "energy for the atom to leave with its ligands", "definition": "[the surface with 3 Br on its In atom and 3 F fewer] → [the surface without its In atom and 3 F] + InBr₃", "eV": {"r²SCAN+rVV10": 2.89, "HSE06-D3(BJ)": 2.64, "rev-vdW-DF2": 2.14, "RPBE": 0.23, "ωB97M-V": 2.73}, "agreement": "The 4 methods with dispersion agree on the sign, and span 0.75 eV, or 26% of r²SCAN+rVV10's value. RPBE, without dispersion, has the same sign as r²SCAN+rVV10."}, {"quantity": "energy for the atom to leave as its plain halide", "definition": "[the starting surface] → [the surface without its In atom and 3 F] + InF₃", "eV": {"r²SCAN+rVV10": 4.86, "HSE06-D3(BJ)": 4.41, "rev-vdW-DF2": 3.85, "RPBE": 2.49, "ωB97M-V": 4.68}, "agreement": "The 4 methods with dispersion agree on the sign, and span 1.01 eV, or 21% of r²SCAN+rVV10's value. RPBE, without dispersion, has the same sign as r²SCAN+rVV10."}, {"quantity": "energy of the whole removal from this site", "definition": "[the starting surface] + 3 HBr → [the surface without its In atom and 3 F] + InBr₃ + 3 HF", "eV": {"r²SCAN+rVV10": 2.35, "HSE06-D3(BJ)": 1.6, "rev-vdW-DF2": 1.45, "RPBE": 0.18, "ωB97M-V": 2.12}, "agreement": "The 4 methods with dispersion agree on the sign, and span 0.90 eV, or 38% of r²SCAN+rVV10's value. RPBE, without dispersion, has the same sign as r²SCAN+rVV10."}, {"quantity": "energy of the whole removal from the bulk crystal", "definition": "[one In atom's share of the bulk crystal] + 3 HBr → InBr₃ + 3 HF", "eV": {"r²SCAN+rVV10": 1.16, "HSE06-D3(BJ)": 0.52, "rev-vdW-DF2": 0.54, "RPBE": -0.37, "ωB97M-V": 0.95}, "agreement": "The 4 methods with dispersion agree on the sign, and span 0.64 eV, or 55% of r²SCAN+rVV10's value. RPBE, without dispersion, has the opposite sign to r²SCAN+rVV10."}, {"quantity": "dimerisation energy of the product", "definition": "2 InBr₃ → (InBr₃)₂", "eV": {"r²SCAN+rVV10": -1.27, "HSE06-D3(BJ)": -1.22, "rev-vdW-DF2": -1.05, "RPBE": -0.63, "ωB97M-V": -1.19}, "agreement": "The 4 methods with dispersion agree on the sign, and span 0.22 eV, or 17% of r²SCAN+rVV10's value. RPBE, without dispersion, has the same sign as r²SCAN+rVV10."}, {"quantity": "energy to take up the last ligand from another reagent", "definition": "[the surface with 2 Br on its In atom and 2 F fewer] + SiBr₄ → [the surface with 3 Br on its In atom and 3 F fewer] + SiFBr₃", "eV": {"r²SCAN+rVV10": -0.52, "HSE06-D3(BJ)": -0.57, "rev-vdW-DF2": -0.51, "RPBE": -0.28, "ωB97M-V": -0.56}, "agreement": "The 4 methods with dispersion agree on the sign, and span 0.06 eV, or 12% of r²SCAN+rVV10's value. RPBE, without dispersion, has the same sign as r²SCAN+rVV10."}, {"quantity": "energy of the whole removal from this site by that reagent", "definition": "[the starting surface] + 3 SiBr₄ → [the surface without its In atom and 3 F] + InBr₃ + 3 SiFBr₃", "eV": {"r²SCAN+rVV10": 0.71, "HSE06-D3(BJ)": 0.39, "rev-vdW-DF2": 0.01, "RPBE": -1.19, "ωB97M-V": 0.51}, "agreement": "The 4 methods with dispersion agree on the sign, and span 0.70 eV, or 99% of r²SCAN+rVV10's value. RPBE, without dispersion, has the opposite sign to r²SCAN+rVV10."}], "notes": ["In the search for the surface with 2 Br on its In atom and 2 F fewer, the learned potential met a form 0.47 eV below its own lowest, in which a ligand was no longer bonded to the reacting atom, and which DFT didn't calculate. That form was passed over, so the state may be metastable.", "In the search for the surface with 3 Br on its In atom and 3 F fewer, the learned potential met a form 0.53 eV below its own lowest, in which a ligand was no longer bonded to the reacting atom, and which DFT didn't calculate. That form was passed over, so the state may be metastable.", "With 3 Br, 1 Br lies under the surface, and no way there was calculated. So that state's energy isn't that of binding on top."], "states": {"about": "All of these are r²SCAN+rVV10's, unless a key names another method. An atom's number is its place in the cell, and a bonded neighbour is any atom within about 1.3 times the sum of the covalent radii. A slab's gap and edges are those of the whole thin slab at its k-points, surface states and underside included, so they aren't the material's own. Where a molecule has no bound empty level, its LUMO is a state of its box. The dipole is the whole cell's, and is positive where its positive end is on top. Numbers differ from state to state. Positions are those of the reacting atom, its ligands and their bonded neighbours, or of the atoms around a vacancy, with the vacuum along +z.", "each": [{"state": "the starting surface", "formula": "In₂₄F₇₂", "bonded_neighbours_Å": {"In22": "F41 2.08, F42 2.08, F74 2.09, F86 2.09, F88 2.10, F91 2.13"}, "bonds_that_tie_it_to_the_surface_Å": {"In22": [2.08, 2.08, 2.09, 2.09, 2.1, 2.13]}, "bader_charges_e": {"In22": 2.23}, "gap_eV": {"r²SCAN+rVV10": 4.75, "HSE06-D3(BJ)": 6.19}, "band_edges_from_the_vacuum_eV": {"r²SCAN+rVV10": {"highest_filled": -9.62, "lowest_empty": -4.87}, "HSE06-D3(BJ)": {"highest_filled": -10.73, "lowest_empty": -4.55}}, "dipole_e_Å": -0.01, "positions_Å": "In22 2.01 -0.08 14.93; F41 0.46 1.10 15.64; F42 1.37 0.62 13.08; F74 3.32 1.38 15.64; F86 3.42 -1.03 13.72; F88 0.45 -1.48 14.90; F91 3.22 -1.28 16.20"}, {"state": "the surface with 2 Br on its In atom and 2 F fewer", "formula": "In₂₄Br₂F₇₀", "other_starts_relaxed_by_dft_lie_higher_by_eV": [0.08, 0.21, 0.21], "bonded_neighbours_Å": {"In22": "F85 2.07, F41 2.09, F73 2.11, F87 2.12, Br96 2.60, Br95 2.73"}, "bonds_that_tie_it_to_the_surface_Å": {"In22": [2.07, 2.09, 2.11, 2.12]}, "ligands'_bonds_to_metal_atoms_Å": ["Br: Br95–In22 2.73, Br95–In24 2.63", "Br: Br96–In21 2.64, Br96–In22 2.60"], "rise_from_its_starting_place_Å": 0.09, "bader_charges_e": {"In22": 2.01, "Br95": -0.49, "Br96": -0.45, "sum over the ligands": -0.95}, "gap_eV": {"r²SCAN+rVV10": 3.25, "HSE06-D3(BJ)": 4.18}, "dipole_e_Å": 0.06}, {"state": "the surface with 3 Br on its In atom and 3 F fewer", "formula": "In₂₄Br₃F₆₉", "other_starts_relaxed_by_dft_lie_higher_by_eV": [0.0, 0.1, 0.28], "bonded_neighbours_Å": {"In22": "F84 2.11, F72 2.14, F86 2.15, Br94 2.57, Br96 2.64, Br95 2.67"}, "bonds_that_tie_it_to_the_surface_Å": {"In22": [2.11, 2.14, 2.15]}, "ligands'_bonds_to_metal_atoms_Å": ["Br: Br94–In21 2.92, Br94–In22 2.57", "Br: Br95–In8 2.73, Br95–In21 2.85, Br95–In22 2.67", "Br: Br96–In22 2.64, Br96–In24 2.68"], "rise_from_its_starting_place_Å": 0.8, "bader_charges_e": {"In22": 1.87, "Br94": -0.47, "Br95": -0.5, "Br96": -0.48, "sum over the ligands": -1.45}, "gap_eV": {"r²SCAN+rVV10": 2.96, "HSE06-D3(BJ)": 3.87}, "band_edges_from_the_vacuum_eV": {"r²SCAN+rVV10": {"highest_filled": -7.86, "lowest_empty": -4.9}, "HSE06-D3(BJ)": {"highest_filled": -8.45, "lowest_empty": -4.58}}, "dipole_e_Å": -0.06, "positions_Å": "In8 1.19 -0.01 11.09; In21 -0.79 2.50 14.94; In22 2.09 -0.25 15.73; In24 4.52 -2.67 15.01; F72 3.47 1.38 15.92; F84 3.37 -1.09 14.29; F86 0.56 -1.62 15.11; Br94 0.20 0.81 17.11; Br95 1.29 1.11 13.58; Br96 3.75 -1.55 17.33"}, {"state": "HBr", "formula": "HBr", "bonded_neighbours_Å": {"H1": "Br2 1.42"}, "bader_charges_e": {"H1": 0.13, "Br2": -0.13}}, {"state": "HF", "formula": "HF", "bonded_neighbours_Å": {"H1": "F2 0.92"}, "bader_charges_e": {"H1": 0.72, "F2": -0.72}}, {"state": "the surface without its In atom and 3 F", "formula": "In₂₃F₆₉", "other_starts_relaxed_by_dft_lie_higher_by_eV": [0.22, 0.49, 0.71, 0.75], "bonded_neighbours_Å": {"F41": "In21 2.05, In8 2.10", "In21": "F40 1.93, F34 2.05, F41 2.05, F81 2.09, F69 2.09", "F40": "In21 1.93", "F84": "In9 2.07, In23 2.17", "F72": "In20 2.10, In17 2.14", "In23": "F59 2.07, F75 2.09, F68 2.10, F87 2.10, F74 2.15, F84 2.17", "F87": "In23 2.10, In9 2.14", "In9": "F84 2.07, F77 2.09, F82 2.10, F88 2.10, F43 2.10, F87 2.14"}, "gap_eV": {"r²SCAN+rVV10": 3.93, "HSE06-D3(BJ)": 5.39}, "dipole_e_Å": -0.36, "positions_Å": "In9 -5.19 -0.58 14.92; In21 -0.12 1.24 14.42; In23 -7.16 -3.26 14.96; F40 -0.06 1.31 16.34; F41 1.30 0.51 13.12; F72 3.00 3.24 15.85; F84 -6.94 -1.30 14.07; F87 -6.02 -2.05 16.24"}, {"state": "InBr₃", "formula": "InBr₃", "bonded_neighbours_Å": {"In1": "Br3 2.44, Br4 2.44, Br2 2.44"}, "bader_charges_e": {"In1": 1.41, "Br2": -0.47, "Br3": -0.47, "Br4": -0.47}, "homo_lumo_gap_eV": {"r²SCAN+rVV10": 4.13, "HSE06-D3(BJ)": 4.93}, "positions_Å": "In1 8.20 8.27 8.62; Br2 9.19 8.83 6.46; Br3 6.82 6.28 8.85; Br4 8.60 9.71 10.55"}, {"state": "InF₃", "formula": "InF₃", "bonded_neighbours_Å": {"In1": "F4 1.92, F3 1.92, F2 1.92"}, "bader_charges_e": {"In1": 2.05, "F4": -0.68}}, {"state": "(InBr₃)₂", "formula": "In₂Br₆", "bonded_neighbours_Å": {"In1": "Br3 2.44, Br4 2.44, Br2 2.65, Br8 2.65", "In5": "Br7 2.44, Br6 2.44, Br8 2.65, Br2 2.65"}, "bader_charges_e": {"In1": 1.45, "In5": 1.45, "Br8": -0.49}}, {"state": "SiBr₄", "formula": "SiBr₄", "bonded_neighbours_Å": {"Si1": "Br4 2.19, Br3 2.19, Br5 2.19, Br2 2.19"}, "bader_charges_e": {"Si1": 2.72, "Br5": -0.68}}, {"state": "SiFBr₃", "formula": "SiBr₃F", "bonded_neighbours_Å": {"Si1": "F2 1.58, Br3 2.18, Br4 2.18, Br5 2.18"}, "bader_charges_e": {"Si1": 2.94, "F2": -0.86, "Br5": -0.69}}]}, "run_times": ["r²SCAN+rVV10 relaxation in our DFT code, with the learned potential PET-MAD choosing the steps, 19 runs (92 to 96 atoms): 27 to 150 s each on 16 vCPUs (AMD EPYC, AMD EPYC 9755, Intel Xeon).", "r²SCAN+rVV10 single point in our DFT code, with a search for lower electronic states, 19 runs (92 to 96 atoms): 34 to 112 s each on 16 vCPUs (AMD EPYC, AMD EPYC 9755, Intel Xeon, Intel Xeon 6975P-C).", "search for low forms with the learned potential PET-MAD and D3(BJ), 9 runs (92 to 96 atoms): 1,092 to 2,732 s each on 16 vCPUs (AMD EPYC).", "search for low forms with the learned potential PET-MAD and D3(BJ) (96 atoms): 1,426 s on 32 vCPUs (AMD EPYC).", "rev-vdW-DF2 single point in our DFT code, with a search for lower electronic states, 5 runs (92 to 96 atoms): 29 to 76 s each on 16 vCPUs (AMD EPYC, AMD EPYC 9755, Intel Xeon).", "RPBE single point in our DFT code, with a search for lower electronic states, 5 runs (92 to 96 atoms): 19 to 54 s each on 16 vCPUs (AMD EPYC, AMD EPYC 9755, Intel Xeon).", "HSE06-D3(BJ) single point in our DFT code, with a search for lower electronic states, 2 runs (92 to 96 atoms): 15 s each on one H200.", "ωB97M-V single point in our DFT code, with a search for lower electronic states, 2 runs (92 to 96 atoms): 20 to 52 s each on one H200.", "HSE06-D3(BJ) single point in our DFT code, with a search for lower electronic states, 2 runs (96 atoms): 413 to 786 s each on 16 vCPUs (Intel Xeon, Intel Xeon Platinum 8488C).", "ωB97M-V single point in our DFT code, with a search for lower electronic states, 2 runs (96 atoms): 590 to 1,179 s each on 16 vCPUs (AMD EPYC, Intel Xeon).", "search for a molecule's low forms with the learned potential OrbMol-v2, 7 runs (2 to 7 atoms): 7 to 20 s each on 8 vCPUs (AMD EPYC, Intel Xeon).", "r²SCAN+rVV10 relaxation of a molecule in our DFT code, with the learned potential OrbMol-v2 choosing the steps, 7 runs (2 to 8 atoms): 12 to 41 s each on 16 vCPUs (AMD EPYC, Intel Xeon).", "r²SCAN+rVV10 single point of a molecule in our DFT code, with a search for lower electronic states, 6 runs (2 to 5 atoms): 32 to 62 s each on 8 vCPUs (AMD EPYC, Intel Xeon).", "rev-vdW-DF2 single point of a molecule in our DFT code, with a search for lower electronic states, 6 runs (2 to 5 atoms): 18 to 32 s each on 8 vCPUs (AMD EPYC).", "RPBE single point of a molecule in our DFT code, with a search for lower electronic states, 6 runs (2 to 5 atoms): 9 to 17 s each on 8 vCPUs (AMD EPYC).", "HSE06-D3(BJ) single point of a molecule in our DFT code, with a search for lower electronic states, 3 runs (2 to 4 atoms): 19 to 23 s each on 8 vCPUs (AMD EPYC).", "ωB97M-V single point of a molecule in our DFT code, with a search for lower electronic states, 3 runs (2 to 4 atoms): 58 to 66 s each on 8 vCPUs (AMD EPYC).", "HSE06-D3(BJ) single point in our DFT code, with a search for lower electronic states (92 atoms): 12 s on one H100.", "ωB97M-V single point in our DFT code, with a search for lower electronic states (92 atoms): 25 s on one H100.", "HSE06-D3(BJ) single point of a molecule in our DFT code, with a search for lower electronic states, 4 runs (4 to 8 atoms): 8 to 11 s each on one H200.", "ωB97M-V single point of a molecule in our DFT code, with a search for lower electronic states, 3 runs (4 to 8 atoms): 11 to 17 s each on one H200.", "r²SCAN+rVV10 single point of a molecule in our DFT code, with a search for lower electronic states (8 atoms): 40 s on 16 vCPUs (Intel Xeon).", "rev-vdW-DF2 single point of a molecule in our DFT code, with a search for lower electronic states (8 atoms): 19 s on 16 vCPUs (AMD EPYC).", "RPBE single point of a molecule in our DFT code, with a search for lower electronic states (8 atoms): 10 s on 16 vCPUs (AMD EPYC).", "ωB97M-V single point of a molecule in our DFT code, with a search for lower electronic states (5 atoms): 17 s on one H100.", "r²SCAN+rVV10 single point of the bulk crystal in our DFT code, with a search for lower electronic states (8 atoms): 4 s on 16 vCPUs (AMD EPYC).", "rev-vdW-DF2 single point of the bulk crystal in our DFT code, with a search for lower electronic states (8 atoms): 5 s on 16 vCPUs (AMD EPYC).", "RPBE single point of the bulk crystal in our DFT code, with a search for lower electronic states (8 atoms): 4 s on 16 vCPUs (AMD EPYC).", "HSE06-D3(BJ) single point of the bulk crystal in our DFT code, with a search for lower electronic states (8 atoms): 83 s on 16 vCPUs (AMD EPYC).", "ωB97M-V single point of the bulk crystal in our DFT code, with a search for lower electronic states (8 atoms): 22 s on one H200."]}